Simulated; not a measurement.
{"formula": "Ca5PaN5", "space_group": "C2/m", "property": "Bader charges", "method": {"name": "r²SCAN, with Bader's analysis of the density", "program": "our DFT code", "known_error": "In our tests on over 100 crystals, our DFT code's and VASP's mean charges of an element differed by 0.01 e in the median, and by about 0.3 e at most, in perchlorates, where our DFT code's match a calculation with all the electrons."}, "notes": ["Sites are numbered by element in the order of the structure's list, and are given only where an element's atoms differ by 0.05 e or more.", "A Bader charge is not an oxidation state: in a salt it's usually smaller, and in an alloy it also counts how the atoms share the space.", "Our own script averages the atoms' charges, and gives any maximum of the density on a bond between two like atoms of a non-metal or metalloid to those atoms.", "The values leave out spin–orbit coupling.", "The remaining notes are on the crystal's structure and ground state.", "Few compounds of Pa have been made, so a missing competing phase is likelier than usual.", "With spin–orbit coupling a gap in r²SCAN is usually too narrow, so it needn't be nearer the real one than the gap without."], "caution": "The crystal's structure or ground state is in some doubt; see the notes after the results.", "structure": {"cell": {"a": 11.351, "b": 4.898, "c": 6.973, "beta": 108.49}, "sites": [["Ca", "2a", 0, 0, 0], ["Ca", "4i", 0.3084, 0, 0.1728], ["Ca", "4i", 0.3224, 0, 0.6429], ["Pa", "2c", 0, 0, 0.5], ["N", "2d", 0, 0.5, 0.5], ["N", "4i", 0.1472, 0, 0.3342], ["N", "4i", 0.1556, 0, 0.8152]], "relaxed_in": "r²SCAN", "starting_structure": "a calculated one from the Alexandria database"}, "values": {"mean_charges_e": {"Ca": 1.41, "Pa": 2.48, "N": -1.9}, "charges_of_unlike_sites_e": {"N1": -1.85, "N2": -1.9, "N3": -1.92}, "mean_basin_volumes_Å3": {"Ca": 14.1, "Pa": 17.2, "N": 19.3}}, "ground_state": {"method": "r²SCAN", "program": "our DFT code", "energy_above_hull_meV_per_atom": 33, "magnetic_order": "none"}, "notes_on_the_results": {"notes": ["The remaining notes are on the crystal's structure and ground state.", "In r²SCAN, a gap as narrow as this crystal's is often half the real one, or less.", "Spin–orbit coupling takes the ground state's density of states at the Fermi level from 0.00 to 0.04 per eV per atom."]}, "run_times": {"this_property": ["Our DFT code, r²SCAN single point with Bader charges (11 atoms, 240 k-points): 33 s on 4 vCPUs (Intel Xeon)."]}}